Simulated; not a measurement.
{"step": "Hf(N(CH3)2)* → Hf* + N(CH3)2*", "face": "HfSi(210)", "about": "Part of a network of reactions for the thermal atomic layer deposition of HfSi on itself. The slab was cut from the crystal at rev-vdW-DF2's lattice (a = 6.878, b = 3.778, c = 5.234 Å), and is 6.0 Å thick, with its lowest 42% of atoms held and Si outermost. In rev-vdW-DF2 it had the lowest surface energy of 39 endings of 9 low-index faces that aren't polar, each in its smallest cell, at chemical potentials midway between those of the film's equilibria with its two neighbouring solids. In rev-vdW-DF2's tests of this slab with Cl, CO and an adatom, a finer k-mesh than the energies' moved an energy of adsorption by up to 0.004 eV (0.2%), a wider cell (where the site was the same) by 0.009 eV (0.5%), and more held layers by 0.07 eV (4.1%), where the percentages are of those energies' mean size.", "method": "Plane-wave PAW DFT in our DFT code. rev-vdW-DF2 made the structures and vibrations, from starts that learned potentials proposed, and r²SCAN+rVV10, optB88-vdW and RPBE are single points on those structures. optB88-vdW is close kin to rev-vdW-DF2, so their agreement shows little, and RPBE has no dispersion, so it binds large fragments too weakly. A star marks what is adsorbed. Each fragment is alone in its cell on a clean face, where a film that grows is crowded and rough. Energies are electronic, with no zero-point energy unless they say so. The slab is Hf24Si24, with its lowest 20 atoms held, in a cell of 1.07 nm² by 25 Å, with a dipole correction. Its k-mesh is 2×2 shifted for structures and 3×3 for energies, which are extrapolated from a Gaussian smearing of 0.2 eV. Each energy had a search for lower electronic states. rev-vdW-DF2's also tested for a magnet, and the other methods have spin only where it found one. Wavenumbers are with the slab held still, so by the reduced mass the stretch of a bond to one of its atoms is too low, by up to about half where that atom is much the lighter. Reactants and products are each at their lowest found, and apart, from runs that aren't among those timed here. Atoms count as bonded within 1.22 times the sum of their covalent radii plus 0.1 Å, and hollows of different stacking aren't told apart.", "search": "The learned potential PET-MAD began 18 scans and 40 guesses with the bonds half made, and refined the lowest, which it also tried at 24 other places. Another learned potential climbed from 32 copies of the lowest tops. DFT tried 3 of the lowest paths, and a lower one may exist. Moves between sites and conformers are taken to be faster than the step. One calculator jumped between all these structures, which is the likely cause of any warning on its trajectory's energy.", "known_errors": ["Against 15 barriers of small molecules on Ru, Rh, Ir and NiAl, derived from measurements (three are those of functionals that match molecular beams, one of them RPBE), the mean absolute error was 0.41 eV (46% of the mean size) in rev-vdW-DF2, 0.50 (55%) in r²SCAN+rVV10, 0.35 (39%) in optB88-vdW and 0.16 (18%) in RPBE. On average rev-vdW-DF2 put the 7 from the gas 0.56 eV (77%) too low, the 5 splittings on the surface 0.29 eV (31%) too low and the 3 recombinations 0.28 eV (22%) too high. In rev-vdW-DF2, 29 differences between them of over 0.2 eV (0.87 on average) were 58% off, and 86% had the right sign. So rev-vdW-DF2 missed our pass mark (0.2 eV and 25%, with differences under 50% off and 85% right in sign). RPBE met it. Trends between faces are barely tested. No measured case had a halogen, a precursor or a large ligand, or was on Mo or a silicide.", "In all 26 whole reactions that were checked against tabulated enthalpies (of metal halides, carbonyls and RuO₄), all four methods put the way from the gaseous precursor to the film too far uphill, by a mean 1.6 to 1.9 eV a molecule (47% to 57% of the mean size). Their spread doesn't show this error, and how it's shared among the steps is unknown.", "A random 162 steps were searched again on PET-MAD alone, about three times as hard and from another seed. In rev-vdW-DF2 its top was over 0.1 eV lower (about 14% of a typical barrier) in 24, and that much higher in 11. Only 10 of the lower ones were converged saddles that lead to the products, and those were at most 0.5 eV lower.", "As a test of the program alone, VASP made r²SCAN+rVV10 single points on the same structures for 1099 steps of smaller fragments without spin. Its barriers differed from our DFT code's by a mean 0.004 eV (0.6% of their mean size), and by at most 0.03."], "outcome": "The top is a saddle that was converged on DFT's forces, with a negative curvature along its mode. DFT relaxations from its two sides gave the structures before and after it. Those could stop at 0.05 eV/Å, so either may be a shelf and no true minimum.", "top_above_the_reactants_eV": {"rev-vdW-DF2": 1.55, "r²SCAN+rVV10": 1.63, "optB88-vdW": 1.45, "RPBE": 1.38, "range": "0.25 eV, 17% of their mean size (0.18 eV without RPBE)"}, "reaction_energy_eV": {"rev-vdW-DF2": 1.07, "r²SCAN+rVV10": 1.32, "optB88-vdW": 1.01, "RPBE": 0.87, "range": "0.45 eV, 42% of their mean size (0.31 eV without RPBE)", "signs": "agree"}, "rates": {"about": "By transition-state theory, at kT/h over the highest in free energy of the top and the two sides, with no tunnelling, diffusion or count of equivalent paths. Where two fragments meet, a constant is per site, and is to be multiplied by both coverages. The adsorbate's atoms vibrate harmonically on a rigid slab, with imaginary modes and those under 50 cm⁻¹ raised to that, which understates the entropy of what is loosely bound.", "°C": [200, 300, 400], "forward": {"rev-vdW-DF2_zero_point_change_to_the_top_eV": -0.02, "rev-vdW-DF2_prefactor_over_the_top_at_300_°C_per_s": "1.5e+13", "log10_rate_constant_per_s": {"rev-vdW-DF2": [-3.1, -0.2, 1.8], "r²SCAN+rVV10": [-4.0, -1.0, 1.2], "optB88-vdW": [-2.1, 0.6, 2.5], "RPBE": [-1.3, 1.3, 3.1], "range": [2.7, 2.3, 1.9], "range_without_RPBE": [1.9, 1.6, 1.3]}}, "backward": {"rev-vdW-DF2_zero_point_change_to_the_top_eV": -0.04, "rev-vdW-DF2_prefactor_over_the_top_at_300_°C_per_s": "7.4e+11", "log10_rate_constant_per_s": {"rev-vdW-DF2": [7.2, 8.0, 8.6], "r²SCAN+rVV10": [8.9, 9.4, 9.8], "optB88-vdW": [7.6, 8.3, 8.8], "RPBE": [6.9, 7.8, 8.4], "range": [2.0, 1.6, 1.4], "range_without_RPBE": [1.7, 1.4, 1.2]}}}, "in_rev-vdW-DF2": {"apart": {"Hf(N(CH3)2)*": "Hf to 3 Hf and 2 Si; N to 1 Hf", "Hf*": "Hf to 4 Hf and 2 Si", "N(CH3)2*": "N to 1 Hf"}, "along_the_path": {"before": {"eV_against_the_top_on_the_structures_mesh": -0.84, "parting_Hf1–N6_Å": 2.16, "bonded": "Hf to 2 Hf and 2 Si; N to 1 Hf"}, "top": {"eV_against_the_top_on_the_structures_mesh": 0.0, "parting_Hf1–N6_Å": 3.25, "bonded": "Hf to 2 Hf and 3 Si; N to 1 Hf"}, "after": {"eV_against_the_top_on_the_structures_mesh": -0.09, "parting_Hf1–N6_Å": 3.95, "bonded": "Hf to 2 Hf and 3 Si; N to 1 Hf"}}, "at_the_top": {"bonds_to_the_slab_Å": {"Hf1–Hf(s)": [2.66, 3.29], "Hf1–Si(s)": [2.76, 2.89, 3.12], "N6–Hf(s)": [2.1]}, "own_bonds_Å": {"C2–H5": 1.15, "C2–N6": 1.43, "N6–C7": 1.46}, "bader_charge_e": 0.15, "bader_charges_e": {"Hf1": 0.75, "C2": 0.34, "N6": -1.16, "C7": 0.32}, "work_function_eV": {"clean": 4.4, "with_it": 3.71}, "d_band_centre_of_the_bonded_atoms_when_clean_eV": 1.4, "moment_of_the_cell_μB": 0.64, "largest_move_of_a_slab_atom_Å": 0.4, "wavenumbers_cm-1": "55i 49 75 81 97 135 157 204 260 270 291 485 921 1034 1051 1091 1142 1214 1358 1386 1407 1412 1433 1447 2371 2830 2877 2899 2957 3002", "structure_Å": "Hf1 0.00 0.00 1.46; C2 -2.25 -1.68 2.74; H3 -2.98 -1.11 2.14; H4 -2.74 -2.02 3.68; H5 -1.48 -0.92 3.14; N6 -1.66 -2.74 2.00; C7 -0.88 -3.64 2.85; H8 -1.51 -4.08 3.64; H9 -0.44 -4.46 2.26; H10 -0.03 -3.10 3.34; Si(s) 1.78 -0.08 -0.82; Hf(s) -0.96 -0.09 -1.02; Hf(s) 1.18 2.46 -0.37; Si(s) 0.92 -2.18 0.05; Si(s) -1.52 2.37 0.13; Hf(s) -1.61 -3.20 -0.05"}}, "run_times": ["a search for a fragment's poses with the learned potential PET-MAD (58 atoms): 534 s on 16 vCPUs (AMD EPYC).", "a search for a step's saddles with the learned potential PET-MAD (58 atoms): 521 s on 16 vCPUs (Intel Xeon).", "rev-vdW-DF2 search for a saddle and its ends in our DFT code, with the learned potential PET-MAD choosing the steps, 2 runs (58 atoms): 499 to 1,233 s each on 16 vCPUs (AMD EPYC, Intel Xeon).", "rev-vdW-DF2 relaxation of a slab in our DFT code (48 atoms): 69 s on 16 vCPUs (Intel Xeon).", "rev-vdW-DF2 single point on a slab in our DFT code, with a search for lower electronic states, 3 runs (48 to 58 atoms): 46 to 555 s each on 16 vCPUs (AMD EPYC, Intel Xeon).", "r²SCAN+rVV10 single point on a slab in our DFT code, with a search for lower electronic states, 2 runs (48 to 58 atoms): 94 to 682 s each on 16 vCPUs (AMD EPYC).", "optB88-vdW single point on a slab in our DFT code, with a search for lower electronic states, 2 runs (48 to 58 atoms): 55 to 309 s each on 16 vCPUs (AMD EPYC, Intel Xeon).", "RPBE single point on a slab in our DFT code, with a search for lower electronic states, 2 runs (48 to 58 atoms): 33 to 905 s each on 16 vCPUs (AMD EPYC, Intel Xeon).", "searches for saddles and their ends with a learned potential, and not DFT (58 atoms): 35 s on one shared H100.", "rev-vdW-DF2 force constants of an adsorbate by finite differences in our DFT code, 2 runs (58 atoms): 1,113 to 1,864 s each on 16 vCPUs (AMD EPYC, Intel Xeon)."]}